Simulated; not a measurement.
{"material": "Fm-3m ThN(111) on P4₂/mnm TaO₂(100)", "family": "joints between two conductors", "design": {"substrate": "TaO2", "film": "ThN", "fit": 1}, "method": "One abrupt interface between two stoichiometric slabs in vacuum, at 0 K, with the film strained to the substrate. Indices are on the axes of each space group's standard setting. Each crystal was relaxed beforehand in r²SCAN+rVV10 in VASP. The learned potential PET-MAD ranked its faces and endings, and with D3 chose the arrangement, and but for magnetic metals and some other magnets set the film's thinning and inner displacements and each slab's far face, which DFT holds as they are. r²SCAN+rVV10 in our DFT code (PAW, 480 eV, dipole correction) relaxed up to 6 Å on each side of the interface, and the same atoms of each slab alone, for up to three pairs of endings. The values are those of the pair with the highest work of separation less the cost of its two cuts, which is the potential's less what the bare slabs gain in DFT.", "check_against_measurements": {"summary": "The works were compared with published values for 30 pairs. The 6 pairs of solid elements, whose values rest on estimated surface energies, were 0.27 J/m² off (root mean square), but the 24 of a metal on a carbide, nitride or boride, mostly measured as liquid drops and then raised by 28% (the median by which the solid metals' calculated surface energies exceed their liquids' measured surface tensions), were 1.3 J/m² too high on average, and their differences hardly beat predicting none (1.15 against 1.26 J/m²). The work functions of 41 faces, nearly all of elements, were 0.31 eV off, and 0.11 eV too low on average. Works between other compounds, and the distance, are unchecked. About a fifth of the library was added after this comparison: most of its magnets, ordered alloys and semimetals, every crystal of over 24 atoms, and those with Pr, Nd or a noble gas.", "properties": {"work of separation": {"bar": "missed, with an error in a change of 1.18 J/m², against a bar of 0.45 and 1.44 for predicting no change", "least_change_taken_as_resolved": "1.45 J/m²"}, "contact potential": {"bar": "missed, with an error in a change of 0.41 eV, against a bar of 0.30 and 0.82 for predicting no change", "least_change_taken_as_resolved": "0.45 eV"}}}, "warnings": ["Nothing tests how far the two crystals would react in time, or whether this interface could be grown. Other faces, endings or oxygen contents can give very different values."], "caution": "Some of these results are doubtful; see the notes after them.", "substrate": {"formula": "TaO2", "space_group": "P4_2/mnm", "lattice_lengths_A": [4.948, 4.948, 2.853], "face": "(100)", "cells_in_the_ending": 1, "outer_planes_before_relaxing": "O, Ta at 1.1 Å, O at 2.1 Å, O at 2.5 Å", "on_the_relaxed_bare_face": "each element's outermost atom lies at a depth of 0.0 Å for O and 1.2 Å for Ta", "bare_work_function_eV": 4.58}, "film": {"formula": "ThN", "space_group": "Fm-3m", "lattice_lengths_A": [5.16, 5.16, 5.16], "face": "(111)", "cells_in_the_ending": 1, "outer_planes_before_relaxing": "Th, N at 1.5 Å, Th at 3.0 Å", "on_the_relaxed_bare_face": "each element's outermost atom lies at a depth of 0.0 Å for Th and 1.3 Å for N", "note": "The lattice lengths are the unstrained crystal's, and the bare levels the strained film's.", "bare_work_function_eV": 3.72}, "fit": "7 cells of ThN(111) on 6 of TaO₂(100), with [3-1-2] along [01-3], in 84.7 Å² and 146 atoms; the film is strained by +2.5% and +2.4% in the plane and −2.5% along its normal", "values": {"work_of_separation_J_per_m2": 2.56, "shortest_distance_across_A": 2.2, "contact_potential_eV": -0.85}, "standard_errors": {}, "definitions": {"work_of_separation_J_per_m2": "The energy to part the interface into two relaxed slabs, with the film still strained.", "shortest_distance_across_A": "The shortest distance between an atom of the substrate and one of the film.", "contact_potential_eV": "The film's work function less the substrate's, on the bare faces that join."}, "search": ["the learned potential PET-MAD, with D3's dispersion, relaxed 32 placings of 2 pairs of endings, and has a work of separation of 2.27 J/m² for this one", "TaO₂ ends, before relaxing and in one cell of its face, in O, Ta at 1.1 Å, O at 2.1 Å, O at 2.5 Å", "ThN ends, before relaxing and in one cell of its face, in Th, N at 1.5 Å, Th at 3.0 Å"], "other_endings": ["in the same DFT with ThN ending in N, Th at 1.5 Å, N at 3.0 Å, which ranks 0.38 J/m² behind: contact potential −0.60 eV and work of separation 2.10 J/m², with a bare work function of 3.98 eV for ThN and N–Ta nearest across (its joined cell's furthest atom, of N, moved 2.17 Å; less sure, for a rearranged joined cell and a slab that may have changed form)"], "bonding": "shortest distance across 2.20 Å (Th–O, the film's atom first); contacts within 1.17 times their covalent radii and 0.7 Å of both atoms' shortest: Th–O 16.5 per nm² at 2.20–2.70 Å, Th–Ta 2.4 per nm² at 3.02–3.08 Å", "structure": {"cell_A": [[8.56, 4.948, 0.0], [-8.56, 4.948, 0.0], [0.0, 0.0, 38.4]], "symbols": "O Ta O O Ta O O Ta O O Ta O O Ta O O Ta O O Ta O O Ta O O Ta O O Ta O O Ta O O Ta O O Ta O O Ta O O Ta O O Ta O O Ta O O Ta O O Ta O O Ta O O Ta O O Ta O O Ta O O Ta O O Ta O O Ta O O Ta O O Ta O O Ta O O Ta O N Th N Th N Th N Th N Th N Th N Th N Th N Th N Th N Th N Th N Th N Th N Th N Th N Th N Th N Th N Th N Th N Th N Th N Th N Th N Th N Th N Th", "substrate_atoms": 90, "positions_from_the_learned_potential_A": [[-4.28, 5.33, 7.62], [-5.7, 4.9, 8.86], [4.28, 3.62, 9.55], [-5.71, 6.23, 10.21], [-4.28, 7.4, 11.23], [2.85, 3.62, 12.2], [-4.28, 6.05, 12.65], [-5.71, 4.95, 13.7], [4.28, 3.82, 14.62], [-5.72, 6.41, 15.18], [4.42, 2.56, 16.14], [2.94, 3.76, 16.94], [-4.32, 6.21, 17.58], [-5.81, 5.1, 18.34], [4.21, 4.39, 19.61], [-1.42, 5.33, 7.62], [-2.85, 4.9, 8.86], [-1.42, 8.56, 9.55], [-2.86, 6.23, 10.21], [-1.43, 7.4, 11.23], [5.7, 3.62, 12.2], [-1.43, 6.05, 12.65], [-2.85, 4.95, 13.7], [-1.43, 8.78, 14.74], [-2.83, 6.32, 15.12], [-1.49, 7.39, 16.28], [5.73, 3.62, 17.3], [-1.56, 6.02, 17.74], [-3.13, 4.86, 18.7], [-1.24, 8.61, 19.74], [-7.13, 5.33, 7.62], [0.0, 9.84, 8.86], [1.43, 3.62, 9.55], [-0.0, 1.28, 10.21], [1.43, 2.45, 11.23], [-0.0, 3.62, 12.2], [1.42, 1.1, 12.65], [0.0, 0.0, 13.7], [1.44, 3.86, 14.66], [0.04, 1.4, 15.1], [1.3, 2.58, 16.14], [-0.09, 3.71, 17.13], [1.35, 1.43, 17.73], [-8.41, 4.91, 18.64], [1.58, 3.99, 19.05], [1.43, 5.33, 7.62], [0.0, 4.9, 8.86], [1.43, 8.56, 9.55], [-0.0, 6.23, 10.21], [1.43, 7.4, 11.23], [-0.0, 8.56, 12.2], [1.42, 6.05, 12.65], [0.0, 4.95, 13.7], [1.44, 8.77, 14.72], [0.01, 6.3, 15.21], [1.49, 7.35, 16.21], [0.02, 8.47, 17.19], [1.13, 6.19, 17.89], [-0.31, 4.81, 18.84], [1.88, 8.65, 19.52], [4.28, 5.33, 7.62], [2.86, 4.9, 8.86], [-4.28, 3.62, 9.55], [2.85, 6.23, 10.21], [4.28, 7.4, 11.23], [-5.71, 3.62, 12.2], [4.28, 6.05, 12.65], [2.85, 4.95, 13.7], [-4.29, 3.82, 14.71], [2.85, 6.34, 15.02], [4.19, 7.36, 16.21], [-5.71, 3.66, 17.08], [4.53, 6.24, 17.92], [2.81, 5.26, 18.2], [-3.62, 3.61, 20.14], [7.14, 5.33, 7.62], [5.71, 4.9, 8.86], [-1.42, 3.62, 9.55], [5.7, 6.23, 10.21], [-1.43, 2.45, 11.23], [-2.86, 3.62, 12.2], [-1.43, 1.1, 12.65], [5.71, 4.95, 13.7], [-1.44, 3.81, 14.65], [5.65, 6.31, 15.2], [-1.37, 2.51, 16.16], [-2.89, 3.55, 17.18], [-1.27, 1.11, 17.57], [6.03, 5.05, 18.74], [-0.44, 3.23, 20.28], [2.57, 7.99, 30.78], [-5.59, 5.16, 30.09], [-3.95, 3.77, 28.23], [2.57, 8.0, 27.03], [-5.59, 5.18, 25.6], [-3.98, 3.74, 24.14], [2.62, 7.89, 22.61], [-5.62, 5.12, 21.36], [0.12, 5.16, 30.78], [0.53, 7.28, 30.09], [2.17, 5.89, 28.23], [0.13, 5.17, 27.03], [0.55, 7.3, 25.58], [2.17, 5.91, 24.06], [0.23, 5.16, 22.8], [0.54, 7.44, 20.99], [3.79, 4.45, 30.78], [4.2, 6.57, 30.09], [5.84, 5.18, 28.23], [3.8, 4.46, 27.03], [4.22, 6.59, 25.6], [5.81, 5.14, 24.1], [3.82, 4.45, 22.69], [4.27, 6.51, 21.15], [-2.32, 2.33, 30.78], [-1.92, 4.45, 30.09], [-0.28, 3.06, 28.23], [-2.32, 2.34, 27.03], [-1.92, 4.46, 25.62], [-0.27, 3.04, 24.2], [-2.42, 2.31, 22.75], [-1.88, 4.51, 21.56], [1.34, 1.63, 30.78], [1.75, 3.75, 30.09], [3.39, 2.35, 28.23], [1.35, 1.64, 27.03], [1.75, 3.78, 25.61], [3.39, 2.36, 24.11], [1.36, 1.73, 22.7], [1.75, 3.83, 21.27], [-3.55, 5.87, 30.78], [-3.14, 7.99, 30.09], [-1.5, 6.59, 28.23], [-3.54, 5.88, 27.03], [-3.12, 7.99, 25.6], [-1.47, 6.62, 24.13], [-3.59, 5.98, 22.76], [-3.11, 7.95, 21.17], [-1.1, 8.7, 30.78], [-0.69, 0.92, 30.09], [-7.62, 4.47, 28.23], [-1.1, 8.71, 27.03], [-0.67, 0.91, 25.6], [-7.63, 4.45, 24.08], [-1.11, 8.63, 22.72], [-0.78, 0.99, 21.41]], "relaxed_positions_A": [[-4.28, 5.33, 7.62], [-5.7, 4.9, 8.86], [4.28, 3.62, 9.55], [-5.71, 6.23, 10.21], [-4.28, 7.4, 11.23], [2.85, 3.62, 12.2], [-4.28, 6.05, 12.65], [-5.71, 4.95, 13.7], [4.33, 3.84, 14.67], [-5.68, 6.41, 15.07], [4.31, 2.53, 16.16], [2.98, 3.8, 17.06], [-4.28, 6.06, 17.53], [-5.87, 5.23, 18.51], [4.29, 4.38, 19.67], [-1.42, 5.33, 7.62], [-2.85, 4.9, 8.86], [-1.42, 8.56, 9.55], [-2.86, 6.23, 10.21], [-1.43, 7.4, 11.23], [5.7, 3.62, 12.2], [-1.43, 6.05, 12.65], [-2.85, 4.95, 13.7], [-1.44, 8.79, 14.78], [-2.85, 6.33, 15.12], [-1.5, 7.32, 16.22], [5.78, 3.45, 17.34], [-1.56, 5.9, 17.65], [-3.13, 4.73, 18.62], [-1.24, 8.6, 19.78], [-7.13, 5.33, 7.62], [0.0, 9.84, 8.86], [1.43, 3.62, 9.55], [-0.0, 1.28, 10.21], [1.43, 2.45, 11.23], [-0.0, 3.62, 12.2], [1.42, 1.1, 12.65], [0.0, 0.0, 13.7], [1.38, 3.86, 14.66], [0.07, 1.51, 15.1], [1.62, 2.6, 16.12], [-0.07, 3.51, 17.0], [1.29, 1.25, 17.47], [-8.49, 4.87, 18.47], [1.59, 3.97, 19.03], [1.43, 5.33, 7.62], [0.0, 4.9, 8.86], [1.43, 8.56, 9.55], [-0.0, 6.23, 10.21], [1.43, 7.4, 11.23], [-0.0, 8.56, 12.2], [1.42, 6.05, 12.65], [0.0, 4.95, 13.7], [1.46, 8.84, 14.81], [0.02, 6.32, 15.22], [1.55, 7.36, 16.29], [-0.05, 8.4, 17.14], [1.06, 6.16, 17.94], [-0.32, 4.68, 18.7], [1.51, 8.99, 19.83], [4.28, 5.33, 7.62], [2.86, 4.9, 8.86], [-4.28, 3.62, 9.55], [2.85, 6.23, 10.21], [4.28, 7.4, 11.23], [-5.71, 3.62, 12.2], [4.28, 6.05, 12.65], [2.85, 4.95, 13.7], [-4.31, 3.89, 14.81], [2.83, 6.3, 15.06], [4.11, 7.38, 16.26], [-5.71, 3.59, 17.45], [4.58, 6.16, 17.85], [2.8, 5.39, 18.3], [-3.63, 3.45, 20.05], [7.14, 5.33, 7.62], [5.71, 4.9, 8.86], [-1.42, 3.62, 9.55], [5.7, 6.23, 10.21], [-1.43, 2.45, 11.23], [-2.86, 3.62, 12.2], [-1.43, 1.1, 12.65], [5.71, 4.95, 13.7], [-1.44, 3.81, 14.64], [5.61, 6.37, 15.15], [-1.44, 2.42, 16.04], [-2.79, 3.44, 17.15], [-1.34, 1.04, 17.43], [6.05, 5.0, 18.69], [-0.44, 3.1, 20.11], [2.69, 7.83, 30.87], [-5.46, 5.0, 30.18], [-3.82, 3.61, 28.31], [2.7, 7.84, 27.12], [-5.47, 5.03, 25.73], [-3.82, 3.57, 24.22], [2.58, 7.74, 22.59], [-5.33, 4.96, 21.48], [0.24, 5.0, 30.87], [0.65, 7.12, 30.18], [2.29, 5.73, 28.31], [0.25, 5.01, 27.12], [0.66, 7.13, 25.69], [2.3, 5.73, 24.12], [0.33, 5.02, 22.77], [0.63, 7.2, 21.12], [3.91, 4.29, 30.87], [4.32, 6.41, 30.18], [5.96, 5.02, 28.31], [3.92, 4.3, 27.12], [4.33, 6.41, 25.72], [5.96, 5.01, 24.16], [3.94, 4.24, 22.69], [4.37, 6.38, 21.27], [-2.2, 2.17, 30.87], [-1.79, 4.29, 30.18], [-0.16, 2.9, 28.31], [-2.2, 2.18, 27.12], [-1.79, 4.33, 25.74], [-0.16, 2.89, 24.21], [-2.15, 2.11, 22.69], [-1.81, 4.31, 21.49], [1.47, 1.47, 30.87], [1.88, 3.59, 30.18], [3.51, 2.19, 28.31], [1.47, 1.48, 27.12], [1.87, 3.6, 25.71], [3.5, 2.23, 24.16], [1.47, 1.56, 22.72], [1.81, 3.6, 21.19], [-3.42, 5.71, 30.87], [-3.02, 7.83, 30.18], [-1.38, 6.43, 28.31], [-3.42, 5.72, 27.12], [-3.0, 7.82, 25.72], [-1.36, 6.45, 24.16], [-3.41, 5.86, 22.81], [-3.01, 7.85, 21.2], [-0.98, 8.54, 30.87], [-0.57, 0.76, 30.18], [-7.49, 4.31, 28.31], [-0.97, 8.55, 27.12], [-0.54, 0.77, 25.71], [-7.5, 4.29, 24.17], [-1.0, 8.47, 22.72], [-0.58, 0.78, 21.35]], "largest_force_eV_per_A": 0.074}, "notes_on_the_results": {"warnings": ["The joined cell has rearranged, moving an atom of O in TaO₂ by 1.3 Å, and another search could end elsewhere.", "The crystals have begun to react or mix, and the values include that. These atoms have lost at least half of their shortest bonds to their own crystal, and are bonded to the other: 2 O of TaO₂ (from Ta to Th)."]}, "run_times": ["structure search with the learned potential PET-MAD and D3 (146 atoms): 387 s on 16 vCPUs (AMD EPYC).", "r²SCAN+rVV10 relaxation of a slab in our DFT code, 4 runs (56 to 146 atoms): 74 to 1,428 s each on 16 vCPUs (Intel Xeon).", "r²SCAN+rVV10 single point of a slab in our DFT code, 4 runs (56 to 146 atoms): 84 to 505 s each on 16 vCPUs (Intel Xeon).", "r²SCAN+rVV10 relaxation of a slab in our DFT code, 2 runs (146 atoms): 3,344 to 4,117 s each on 16 vCPUs (Intel Xeon).", "r²SCAN+rVV10 single point of a slab in our DFT code (146 atoms): 1,440 s on 16 vCPUs (AMD EPYC)."]}